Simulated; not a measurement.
{"formula": "PtF4", "space_group": "Fdd2", "property": "Raman spectrum", "method": {"name": "harmonic modes at Γ, from force constants, Born charges and Raman tensors by perturbation theory in r²SCAN, with Placzek's formula for a powder's areas at 532 nm and 300 K, off resonance", "program": "The DFT code, with our own scripts for the modes, their symmetries and their areas", "known_error": "In our tests on 40 insulators, half of 110 measured Raman lines were met within 1.4%, and nine in ten within 7%; the line of largest area was the one that is measured strongest in 8 of 10 crystals (whose spectra we took from memory), and no efficiency was set against a measured one."}, "notes": ["Strongest means of largest area. Widths aren't calculated, and a narrow line may stand taller.", "Only a few kinds of bond are examined in naming a mode's motion, so it may also stretch others.", "The values leave out spin–orbit coupling.", "The remaining notes are on the crystal's structure and ground state.", "In our tests on compounds of Rh, Ir, Pd, Pt or Au with oxygen or a halogen, the gap in r²SCAN was typically 30 to 50% narrower than HSE06's, which may itself be too wide.", "With spin–orbit coupling a gap in r²SCAN is usually too narrow, so it needn't be nearer the real one than the gap without."], "caution": "Some of these results are doubtful; see the notes after them.", "structure": {"cell": {"a": 9.289, "b": 9.564, "c": 5.739}, "sites": [["Pt", "8a", 0, 0, 0], ["F", "16b", 0.1181, 0.0858, 0.7768], ["F", "16b", 0.1199, 0.0878, 0.2601]], "relaxed_in": "r²SCAN", "starting_structure": "a measured one from the Crystallography Open Database"}, "values": {"lines_allowed_by_symmetry": 27, "strongest_line_cm-1": 565, "strongest_line_percent_of_area": 32, "strongest_line_efficiency_1e-9_per_cm_per_sr": 1400, "total_efficiency_1e-9_per_cm_per_sr": 4400, "lines": [{"frequency_cm-1": 80, "symmetry": "A1", "area_percent_of_strongest": 4, "kinetic_energy_and_motion": "F 100%"}, {"frequency_cm-1": 122, "symmetry": "B2", "area_percent_of_strongest": "<1", "kinetic_energy_and_motion": "F 61%, Pt 39%"}, {"frequency_cm-1": 130, "symmetry": "B1", "area_percent_of_strongest": 1, "kinetic_energy_and_motion": "Pt 53%, F 47%"}, {"frequency_cm-1": 137, "symmetry": "A2", "area_percent_of_strongest": 2, "kinetic_energy_and_motion": "Pt 81%, F 19%"}, {"frequency_cm-1": 142, "symmetry": "B1", "area_percent_of_strongest": 3, "kinetic_energy_and_motion": "F 97%"}, {"frequency_cm-1": 144, "symmetry": "B2", "area_percent_of_strongest": 3, "kinetic_energy_and_motion": "F 92%"}, {"frequency_cm-1": 173, "symmetry": "A1", "area_percent_of_strongest": 11, "kinetic_energy_and_motion": "F 96%"}, {"frequency_cm-1": 201, "symmetry": "A2", "area_percent_of_strongest": 2, "kinetic_energy_and_motion": "F 100%"}, {"frequency_cm-1": 208, "symmetry": "A1", "area_percent_of_strongest": 3, "kinetic_energy_and_motion": "F 99%"}, {"frequency_cm-1": 228, "symmetry": "B2", "area_percent_of_strongest": "<1", "kinetic_energy_and_motion": "F 70%, Pt 30%"}, {"frequency_cm-1": 232, "symmetry": "A2", "area_percent_of_strongest": "<1", "kinetic_energy_and_motion": "F 99%"}, {"frequency_cm-1": 253, "symmetry": "B1", "area_percent_of_strongest": "<1", "kinetic_energy_and_motion": "F 87%"}, {"frequency_cm-1": 257, "symmetry": "B2", "area_percent_of_strongest": "<1", "kinetic_energy_and_motion": "F 79%, Pt 21%"}, {"frequency_cm-1": 261, "symmetry": "A2", "area_percent_of_strongest": 10, "kinetic_energy_and_motion": "F 94%"}, {"frequency_cm-1": 271, "symmetry": "B1", "area_percent_of_strongest": "<1", "kinetic_energy_and_motion": "F 68%, Pt 32%"}, {"frequency_cm-1": 377, "symmetry": "B1", "area_percent_of_strongest": "<1", "kinetic_energy_and_motion": "F 94%"}, {"frequency_cm-1": 388, "symmetry": "B2", "area_percent_of_strongest": 3, "kinetic_energy_and_motion": "F 93%"}, {"frequency_cm-1": 416, "symmetry": "A2", "area_percent_of_strongest": 2, "kinetic_energy_and_motion": "F 99%"}, {"frequency_cm-1": 446, "symmetry": "A1", "area_percent_of_strongest": 30, "kinetic_energy_and_motion": "F 88%"}, {"frequency_cm-1": 545, "symmetry": "B1", "area_percent_of_strongest": 5, "kinetic_energy_and_motion": "F 89%; stretches Pt–F"}, {"frequency_cm-1": 547, "symmetry": "B2", "area_percent_of_strongest": 6, "kinetic_energy_and_motion": "F 87%; stretches Pt–F"}, {"frequency_cm-1": 565, "symmetry": "A2", "area_percent_of_strongest": 94, "kinetic_energy_and_motion": "F 99%; stretches Pt–F"}, {"frequency_cm-1": 565, "symmetry": "A1", "area_percent_of_strongest": 100, "kinetic_energy_and_motion": "F 99%; stretches Pt–F"}, {"frequency_cm-1": 653, "symmetry": "A2", "area_percent_of_strongest": "<1", "kinetic_energy_and_motion": "F 91%; stretches Pt–F"}, {"frequency_cm-1": 665, "symmetry": "B2", "area_percent_of_strongest": 8, "kinetic_energy_and_motion": "F 90%; stretches Pt–F"}, {"frequency_cm-1": 666, "symmetry": "B1", "area_percent_of_strongest": 8, "kinetic_energy_and_motion": "F 90%; stretches Pt–F"}, {"frequency_cm-1": 670, "symmetry": "A1", "area_percent_of_strongest": 10, "kinetic_energy_and_motion": "F 90%; stretches Pt–F"}], "optical_modes_by_where_symmetry_allows_them": {"Raman": "7A2", "Raman and infrared": "6A1 + 7B1 + 7B2"}, "mean_electronic_permittivity": 3.61}, "ground_state": {"method": "r²SCAN", "program": "dft", "energy_above_hull_meV_per_atom": 0, "magnetic_order": "none"}, "notes_on_the_results": {"notes": ["The line at 565 cm⁻¹ is 94% as strong as the strongest, so a small error could make them change places.", "A spectrum might not resolve the strongest and the line at 564.8 cm⁻¹. As one line, they would have an efficiency of 2742 × 10⁻⁹ per cm and steradian, but only vibrations that symmetry makes equal count as one line here.", "In the vibration at 565 cm⁻¹, with the largest move of an atom taken as 0.1 Å, the first-order changes of length include −0.09 to +0.09 Å for Pt–F (1.88 to 2.04 Å long, and changing most at 1.97).", "For the three strongest lines, the sites with at least 15% of the kinetic energy are: F2 (98%) in the A1 line at 565 cm⁻¹; F2 (99%) in the A2 line at 565 cm⁻¹; F2 (85%) in the A1 line at 446 cm⁻¹. An element's sites are numbered in the structure's order.", "With a least direct gap of only 1.86 eV in r²SCAN, the Raman strengths are rough, and in our test a gap of 1.2 eV gave ZnO the wrong strongest line. They grow fast as a gap narrows, so any error in the gap shows in them, and a laser of 2.33 eV that is near the real gap, or above it, gives other strengths, by resonance.", "Polar modes are given at their transverse frequencies, with only the Raman area that is scattered within about 15 cm⁻¹ of those. Their longitudinal and oblique waves scatter at other frequencies, up to 688 cm⁻¹, and are left out of the lines, the total and the shares.", "A separate calculation of its harmonic spectrum, by frozen waves, found no imaginary mode at its own wavevectors."]}, "run_times": {"this_property": ["r²SCAN DFPT Γ-point phonons, permittivity and Born charges with their ground state (10 atoms, 5×5×5 k-mesh, further k-points of its own for the field's response): 24 s on 16 vCPUs (AMD EPYC).", "r²SCAN DFPT Raman tensors and χ⁽²⁾ with their ground state (10 atoms, 5×5×5 k-mesh, further k-points of its own for the field's response): 45 s on 16 vCPUs (AMD EPYC).", "Together these used 18 vCPU-minutes."]}}